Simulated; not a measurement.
{"formula": "AgIO3", "space_group": "Pbca", "property": "each d shell's own U and V, and the gap and moments with them", "method": {"name": "linear response for U and V, starting from the crystal as relaxed in r²SCAN+rVV10", "program": "dft", "settings": {"element": "Ag"}, "run_in": "PBEsol+U+V", "as_run": ["Linear response in the DFT code, in PBEsol, gives this crystal no U. Ag has a full d shell, with every orbital at least 98% filled, and a full shell barely responds to a shift of its levels, so that a U from it would mean nothing."], "in_general": "U, the repulsion within a d shell, and V, that with the ligands' p shells, come from their occupations' response to shifted levels, self-consistently in PBEsol, on the ground state's structure and magnetic order. A U belongs to its functional and orbitals, here the 2+ ions'. Gaps missed measured ones by 0.7 eV on average. A 3d oxide's valence top can be falsely O p, as in LiCoO₂. The DFT code calculates the states, their responses and each U and V. Our own scripts take means, gaps and orbitals' shares from its outputs, and the middle of any V that it gives only as a range."}, "structure": {"cell": {"a": 5.367, "b": 7.411, "c": 15.127}, "sites": [["Ag", "8c", 0.2399, 0.1543, 0.2109], ["I", "8c", 0.2243, 0.5969, 0.9189], ["O", "8c", 0.0133, 0.7099, 0.4137], ["O", "8c", 0.0164, 0.5778, 0.0878], ["O", "8c", 0.1719, 0.0968, 0.8037]], "relaxed_in": "r²SCAN+rVV10", "starting_structure": "a calculated one from the Materials Project"}, "values": {"mean_U_by_linear_response_in_eV": null, "mean_V_to_the_ligands_by_linear_response_in_eV": null, "band_gap_by_PBEsol+U+V_in_eV": null, "largest_moment_of_an_atom_by_PBEsol+U+V_in_μB": null, "d_share_of_the_valence-band_top_by_PBEsol+U+V_in_%": null}, "notes_on_the_results": {"notes": ["Linear response in the DFT code, in PBEsol, gives this crystal no U. Ag has a full d shell, with every orbital at least 98% filled, and a full shell barely responds to a shift of its levels, so that a U from it would mean nothing."]}, "run_times": {"this_calculation": ["PBEsol+U+V ground state (40 atoms, 4 k-points): 15 s on 60 vCPUs (AMD EPYC)."]}}